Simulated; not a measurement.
{"formula": "LaIrIn4", "space_group": "Pmma", "property": "electric field gradients and quadrupole couplings", "method": {"name": "r²SCAN", "program": "dft", "known_error": "These runs use's own PAW data, which differ from the ground state's."}, "notes": ["The gradients are for atoms at rest. Vzz is the tensor's principal value of largest size. A coupling is the size of eQVzz/h, for the isotope's tabulated quadrupole moment Q (Stone, IAEA, INDC(NDS)-0833, 2021). A site's number counts its element's sites in the structure's order.", "Spin–orbit coupling is left out, which can move the gradients at and beside Ir and In. In our tests it moved some heavy elements' by next to nothing, and Bi's in Bi₂Se₃ by over half."], "caution": "Some of these results are doubtful; see the notes after them.", "values": {"sites": {"La": {"Vzz_1e21_V_per_m2": 7.93, "asymmetry": 0.94, "isotope": "139La", "quadrupole_coupling_size_MHz": 39.5, "highest_NQR_line_MHz": 7.65}, "Ir": {"Vzz_1e21_V_per_m2": -7.0, "asymmetry": 0.25, "Vzz_axis": "along b", "isotope": "191Ir", "quadrupole_coupling_size_MHz": 138, "highest_NQR_line_MHz": 69.8}, "In1": {"Vzz_1e21_V_per_m2": -26.8, "asymmetry": 0.06, "isotope": "115In", "quadrupole_coupling_size_MHz": 500, "highest_NQR_line_MHz": 83.2}, "In2": {"Vzz_1e21_V_per_m2": 6.41, "asymmetry": 0.31, "isotope": "115In", "quadrupole_coupling_size_MHz": 120, "highest_NQR_line_MHz": 19.8}, "In3": {"Vzz_1e21_V_per_m2": 10.5, "asymmetry": 0.75, "isotope": "115In", "quadrupole_coupling_size_MHz": 196, "highest_NQR_line_MHz": 31.1}}}, "structure": {"cell": {"a": 8.455, "b": 4.455, "c": 7.519}, "sites": [["La", "2e", 0.25, 0, 0.3901], ["Ir", "2e", 0.25, 0, 0.7943], ["In", "2a", 0, 0, 0], ["In", "2f", 0.25, 0.5, 0.0566], ["In", "4j", 0.0643, 0.5, 0.6866]], "relaxed_in": "r²SCAN", "starting_structure": "a calculated one from the Alexandria database"}, "ground_state": {"method": "r²SCAN", "program": "dft", "energy_above_hull_meV_per_atom": 30, "magnetic_order": "none"}, "notes_on_the_results": {"notes": ["By Löwdin's projections in the DFT code, Ir's d orbitals hold 8.16 electrons, and dxy + dx²−y² − (dxz + dyz)/2 − dz² is −0.04, with z along the axis of Vzz. These counts move charge from anions to cations, so they compare only between sites with like neighbours, and to about 0.03 electron. A positive imbalance makes Vzz more positive, but uneven p orbitals, which aren't counted, often outweigh it.", "The gradient at Ir is less sure than the known error says.", "At La, In1, In2 and In3, a coarser mesh of k-points may change the gradient by up to a quarter, or by 0.04 × 10²¹ V/m² where it is small.", "Where the asymmetry is near 1, Vzz's sign and axis say little.", "The remaining notes are on the crystal's structure and ground state.", "The crystal lies 30 meV per atom above another structure of this formula, one from Alexandria in space group Cmcm."]}, "run_times": {"this_property": ["r²SCAN single point with electric field gradients (12 atoms, 672 k-points): 73 s on 4 vCPUs (Intel Xeon).", "r²SCAN single point with electric field gradients on a coarser k-mesh as a check (12 atoms, 320 k-points): 32 s on 4 vCPUs (Intel Xeon).", "r²SCAN single point (12 atoms, 320 k-points): 13 s on 16 vCPUs (AMD EPYC).", "Together these used 10 vCPU-minutes."]}}